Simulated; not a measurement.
{"formula": "HfMn2", "space_group": "P6_3/mmc", "property": "Raman spectrum", "method": {"name": "harmonic modes at Γ, from force constants by displacements in r²SCAN", "program": "The DFT code, with our own scripts for the modes and their symmetries", "known_error": "In our tests on 8 metals, half of 23 measured Raman lines were met within 2.1%, but three were 13 to 15% off."}, "notes": ["The lines' areas aren't calculated.", "The magnetic order has less symmetry than the atoms, and the modes are averaged over its domains, so any splitting that it causes is left out.", "Scattering by magnons is left out.", "The k-points can move a metal's low modes far: in our tests a denser mesh raised one by half in one metal, and made a large imaginary one real in another.", "The values leave out spin–orbit coupling.", "The remaining notes are on the crystal's structure and ground state.", "A non-collinear magnetic order, of which none was calculated, may be lower.", "r²SCAN can give a metal moments that are too large, or that the real one lacks, and can choose the wrong order.", "r²SCAN's large moments on Mn made several metals' volumes over 5% too large in our tests."], "caution": "Some of these results are doubtful; see the notes after them.", "values": {"lines_allowed_by_symmetry": 7, "strongest_line_cm-1": null, "strongest_line_percent_of_area": null, "strongest_line_efficiency_1e-9_per_cm_per_sr": null, "total_efficiency_1e-9_per_cm_per_sr": null, "lines": [{"frequency_cm-1": 118, "symmetry": "E2g", "kinetic_energy_and_motion": "Hf 64%, Mn 36%"}, {"frequency_cm-1": 135, "symmetry": "E1g", "kinetic_energy_and_motion": "Hf 99%"}, {"frequency_cm-1": 147, "symmetry": "A1g", "kinetic_energy_and_motion": "Hf 100%"}, {"frequency_cm-1": 155, "symmetry": "E2g", "kinetic_energy_and_motion": "Mn 66%, Hf 34%"}, {"frequency_cm-1": 180, "symmetry": "E1g", "kinetic_energy_and_motion": "Mn 99%"}, {"frequency_cm-1": 254, "symmetry": "E2g", "kinetic_energy_and_motion": "Mn 99%"}, {"frequency_cm-1": 320, "symmetry": "A1g", "kinetic_energy_and_motion": "Mn 100%"}], "optical_modes_by_where_symmetry_allows_them": {"Raman": "2A1g + 2E1g + 3E2g", "infrared": "2A2u + 3E1u", "neither Raman nor infrared": "A2g + 2B1g + B1u + 3B2u + 3E2u"}}, "structure": {"cell": {"a": 5.154, "c": 8.262}, "sites": [["Hf", "4f", "1/3", "2/3", 0.0681], ["Mn", "2a", 0, 0, 0], ["Mn", "6h", 0.8289, 0.6578, 0.25]], "relaxed_in": "r²SCAN", "starting_structure": "a measured one from the Crystallography Open Database"}, "ground_state": {"method": "r²SCAN", "program": "dft", "energy_above_hull_meV_per_atom": 0, "magnetic_order": "antiferromagnetic"}, "notes_on_the_results": {"notes": ["In r²SCAN the crystal has no gap, so any laser would be in resonance.", "A separate calculation of its harmonic spectrum, by frozen waves, found no imaginary mode at its own wavevectors.", "The remaining notes are on the crystal's structure and ground state.", "Its volume ends 7% larger than in the measured structure from which it began, which is beyond the usual error.", "In its magnetic order, a distortion strains the crystal by up to 1.3% and shifts atoms by up to 0.06 Å, which is averaged out in the structure that is given."]}, "run_times": {"this_property": ["r²SCAN finite-difference Γ-point phonons with their ground state (24 atoms, 224 k-points, spin-polarised): 3.5 h on 16 vCPUs (AMD EPYC)."]}}